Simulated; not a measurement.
{"formula": "RhZn5", "space_group": "P-62m", "property": "relaxed structure and formation energy", "method": {"name": "r²SCAN", "program": "dft", "known_error": "On alloys and other crystals with few anions or none in our tests, it missed measured formation enthalpies by 0.05 eV per atom and volumes by 1.5% on average. Its competing phases and elements may have used any of our builds. Put on one zero, their energies agreed within 0.13 meV per atom in nine of ten, but about one magnetic run in fifty ended in another state."}, "notes": ["A learned potential took the relaxation's first steps, and DFT finished it. No distortion of lower symmetry was looked for, except any that an order of spins or orbitals brings, so the crystal may be unstable against one.", "The hull is built from a list of measured and predicted phases of these elements, in the same method. Most of those were relaxed by a learned potential and then loosely by DFT, which in a few left the potential's cell as it was.", "In our tests the cohesive energies of 22 transition metals missed by 0.4 eV per atom on average, and a compound carries its elements' errors in proportion.", "The states at the Fermi level are averaged over about 0.1 eV.", "A label such as Zn1 counts that element's sites, in the structure's order.", "The formation energy is relative to fcc Rh and hcp Zn."], "values": {"formation_energy_eV_per_atom": -0.23, "energy_above_hull_meV_per_atom": 60, "cohesive_energy_eV_per_atom": 2.36, "band_gap_eV": 0.0, "states_at_fermi_level_per_eV_per_atom": 0.35, "unenhanced_sommerfeld_coefficient_mJ_per_K2_per_mol_of_atoms": 0.82, "density_g_per_cm3": 8.72, "volume_Å3_per_atom": 13.64, "magnetic_order": "none", "dimensions_of_bonding": 3, "is_polar": false, "nearest_neighbours_Å": {"Rh–Zn": 2.64, "Zn–Zn": 2.65}, "neighbours": {"Rh": "12 Zn (6 at 2.64 and 6 at 2.72 Å) [anticuboctahedron]", "Zn1": "9 Zn (6 at 2.65 and 3 at 2.72 Å) and 3 Rh at 2.72 Å [anticuboctahedron]", "Zn2": "2 Rh at 2.64 Å and 10 Zn (4 at 2.65, 2 at 2.71 and 4 at 2.73 Å) [anticuboctahedron]"}, "lowest_mixture_of_other_formulas": [{"formula": "Rh2Zn11", "space_group": "I-43m", "share_of_atoms": 0.867, "formation_energy_eV_per_atom": -0.275, "structure_is_from": "the Materials Project"}, {"formula": "RhZn3", "space_group": "I4/mmm", "share_of_atoms": 0.133, "formation_energy_eV_per_atom": -0.386, "structure_is_from": "Alexandria"}], "energy_above_that_mixture_meV_per_atom": 60}, "structure": {"cell": {"a": 4.717, "c": 4.247}, "sites": [["Rh", "1a", 0, 0, 0], ["Zn", "2c", "1/3", "2/3", 0], ["Zn", "3g", 0.3313, 0, 0.5]], "relaxed_in": "r²SCAN", "before_relaxation": {"source": "a calculated one from the Alexandria database", "space_group": "P-62m", "cell": {"a": 4.801, "c": 4.293}, "sites": [["Rh", "1a", 0, 0, 0], ["Zn", "2c", "1/3", "2/3", 0], ["Zn", "3g", 0.3298, 0, 0.5]]}}, "notes_on_the_results": {"notes": ["Another structure of this formula, one from Alexandria in space group Immm, lies 30 meV per atom below the crystal. That structure has a formation energy of −0.260 eV per atom and 13.6 Å³ per atom, and is listed with 12 atoms in its primitive cell. On its own mesh of k-points, that structure's gap is zero in r²SCAN.", "No lower state came from starting with parallel or opposed spins."]}, "run_times": {"relaxation_and_ground_state": ["The learned potential PET-MAD, first guess at the structure, which DFT may not use (6 atoms): 11 s on 4 vCPUs (AMD EPYC).", "r²SCAN single point, 9 runs: from 9 s (6 atoms, 8×8×8 k-mesh, light settings) to 40 s (12 atoms, 256 k-points, spin-polarised, light settings) on 4 vCPUs, summing to 2.7 min.", "r²SCAN relaxation (6 atoms, 576 k-points, 6 steps): 19 s on 4 vCPUs (Intel Xeon).", "r²SCAN relaxation (6 atoms, 1,452 k-points, 4 steps): 11 s on 16 vCPUs (Intel Xeon).", "r²SCAN single point with band energies (6 atoms, 9×9×9 k-mesh, bands at 224 k-points): 29 s on 4 vCPUs (Intel Xeon).", "Together these used 18 vCPU-minutes."]}}